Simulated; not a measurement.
{"material": "amorphous SiO₂/largely crystalline HfO₂ with an oxide layer of 75% V and 25% Ti", "family": "dipole layers between amorphous silica and largely crystalline hafnia", "design": {"dopant": "V", "codopant": "Ti", "share": 25}, "added_cations_1e14_per_cm2": {"Ti": 1.81, "V": 5.44}, "method": "Learned potentials made this structure. NEP89 quenched the two films, and PET-MAD relaxed them, and then, with every mass set to 25 u, melted the middle of the stack at 5000 K, held it at 3200 K for 4.5 ps, cooled it to 1400 K in 9 ps and then to 100 K, and relaxed it. r²SCAN at 500 eV (PAW, Γ point, dipole correction) then relaxed it for up to 12 steps, towards 0.12 eV/Å. Atoms tagged 0 stayed where the potentials put them, and those tagged 2 moved as one body. The undoped stacks' and crystalline oxides' values were calculated beforehand in the DFT code, with the same PAW files. A threshold shift is the vacuum step of a blank, which is the same stack with a layer of HfO₂, less this stack's.", "check_against_measurements": "This method missed its check: for six elements, differences between mean shifts were 0.32 V off, where 0.25 was allowed and predicting no change gives 0.44. That supports a large change's direction, and not its size. The other quantities are unchecked. Measured with Ti alone, in other stacks: about +0.25 V for 1 nm of its oxide (Maeng et al., Applied Physics Letters 96, 082905, 2010). No measured shift was compared for V.", "limits": "There is no silicon channel, gate metal or fixed charge, and the layer was put at the interface by hand. The potentials have no explicit long-range electrostatics. PET-MAD's energies favour large dipoles more than r²SCAN's do, so it probably exaggerates differences between layers. The slab's free faces can set its gap. The melt's height is fixed by an assumed volume for each oxide, which the added thickness mostly repeats.", "note": "This is one small glass. Its step scatters from glass to glass by 0.6 to 1.2 V, depending on the layer, so only the mean of many is a prediction. A state's shares are as the DFT code divides it among the atoms, and another division would give other shares.", "zero_of_the_shifts": "The blank only adds HfO₂ to HfO₂, which should shift nothing, yet its vacuum step lies 0.26 ± 0.05 V from that of the stack with no layer, for an unknown cause. So the zero of these shifts is unsure by about that much, and those from the blank were mostly more negative than the measured ones. This layer's mean shift is negative from the blank and positive from the stack with no layer, so the calculation doesn't show which way it moves a threshold.", "threshold_shift_of_all_cells_V": {"mean": -0.222, "standard_error": 0.061, "cells": 125, "mean_from_the_stack_with_no_layer": 0.061}, "r2SCAN": {"vacuum_step_hafnia_less_silica_eV": -1.727, "slab_gap_eV": 2.293, "highest_filled_state_shares": {"Si": 0.01, "O": 0.93, "Hf": 0.01, "V": 0.02, "Ti": 0.04}, "lowest_empty_state_shares": {"Si": 0.0, "O": 0.25, "Hf": 0.02, "V": 0.73, "Ti": 0.0}, "threshold_shift_V": 0.111, "largest_force_left_eV_per_angstrom": 0.22, "dopants": {"Ti": {"effective_coordination_number": 4.2, "oxygen_bond_angstrom": 1.838, "share_of_its_oxygens_on_Si": 0.33, "share_of_its_oxygens_on_Hf": 0.22}, "V": {"effective_coordination_number": 3.97, "oxygen_bond_angstrom": 1.727, "share_of_its_oxygens_on_Si": 0.26, "share_of_its_oxygens_on_Hf": 0.39}}, "Si_O_Si_bridges": 43, "oxygens_on_one_Si": 10, "O_O_bonds": 0}, "structure_from_the_learned_potentials": {"cell_angstrom": [10.5, 10.5, 30.0], "elements": "Si O Si O O O O O O Si O O O O Si Si O Si O Si O O O O Si O Si Si O O Si O O Si Si Si O O O Si O Si O O O Si Si Si Si O O O O O O O O O O O Si Si O O Si O O Si O O O O Hf O O O O O O O O O O O Hf Hf Hf O Hf O O O O O Hf Hf O O Hf O Hf O O O Hf O O O O Hf Hf O O Hf O O O O Hf Hf O O Hf Hf O O Hf O O Hf O O O Hf Hf O O O Hf O Hf O Hf O O O O O V Ti O V O O O V V O O O O V O V O Ti O O O O O", "tags": "111010101100101011100001100001100000100110101101111001101110001000011100111121222112111212221112212122221211222122212111211211122111122112212222111111111111111111111111111", "positions_angstrom": [[3.74, 9.336, 11.88], [0.293, 0.179, 13.441], [2.203, 7.449, 13.541], [9.895, 1.526, 6.377], [6.198, 3.48, 12.589], [2.95, 8.216, 5.655], [3.547, 8.195, 13.023], [3.954, 6.67, 9.08], [0.49, 0.874, 10.787], [1.226, 0.757, 12.253], [7.539, 0.433, 5.609], [5.524, 9.154, 5.58], [1.291, 7.255, 12.202], [8.316, 4.594, 8.021], [6.586, 9.138, 10.959], [4.426, 3.384, 8.903], [0.391, 4.599, 12.374], [7.214, 4.641, 9.185], [3.612, 4.129, 12.424], [0.412, 2.685, 6.92], [1.203, 8.597, 7.566], [1.874, 0.763, 8.545], [1.94, 2.366, 6.504], [7.257, 6.142, 9.81], [8.011, 6.585, 11.192], [10.326, 4.081, 6.355], [7.068, 9.426, 6.05], [8.041, 10.284, 8.65], [0.317, 2.795, 8.549], [5.84, 8.293, 9.823], [0.157, 0.949, 14.893], [9.375, 7.399, 7.601], [2.1, 6.208, 7.149], [9.219, 7.242, 5.983], [4.06, 9.236, 6.31], [2.875, 1.327, 7.355], [7.535, 3.259, 20.37], [3.12, 4.274, 8.575], [8.546, 5.795, 5.658], [7.621, 3.939, 12.009], [5.347, 9.742, 11.866], [1.636, 7.568, 6.377], [7.585, 8.082, 11.671], [5.764, 4.244, 8.55], [7.638, 3.66, 10.399], [4.753, 3.034, 12.064], [8.265, 1.59, 6.486], [4.356, 8.193, 9.275], [0.582, 6.927, 10.77], [4.701, 2.856, 10.439], [7.527, 10.219, 10.179], [0.289, 7.352, 5.45], [3.415, 0.221, 6.311], [9.591, 6.38, 10.971], [1.552, 2.204, 12.9], [9.588, 9.929, 8.314], [7.603, 5.539, 12.332], [3.372, 8.826, 10.385], [2.006, 2.855, 10.401], [7.849, 1.303, 8.064], [10.303, 8.498, 8.364], [2.657, 5.803, 8.624], [1.54, 5.958, 9.845], [7.112, 9.356, 7.682], [8.732, 4.411, 6.477], [4.313, 8.902, 7.861], [8.168, 8.371, 5.449], [1.111, 1.795, 9.575], [2.633, 10.468, 12.149], [0.256, 8.253, 9.891], [4.19, 2.051, 8.0], [7.878, 3.098, 5.984], [2.837, 1.896, 17.018], [9.57, 3.633, 18.896], [0.72, 0.733, 20.873], [0.945, 8.531, 20.351], [0.713, 4.296, 24.55], [4.191, 0.836, 20.924], [4.215, 4.296, 24.55], [0.714, 9.545, 24.551], [9.466, 1.886, 22.541], [4.312, 8.366, 16.632], [0.626, 6.01, 20.903], [7.715, 9.544, 24.55], [7.755, 10.049, 19.064], [4.061, 4.816, 18.853], [5.868, 7.165, 20.43], [4.216, 9.544, 24.55], [2.622, 7.385, 20.499], [5.965, 9.862, 22.731], [5.963, 1.888, 22.541], [9.466, 9.861, 22.73], [5.914, 5.687, 18.979], [1.247, 9.052, 17.406], [0.764, 4.755, 19.198], [2.464, 8.394, 24.121], [4.211, 7.104, 24.488], [2.436, 6.031, 19.075], [9.466, 3.145, 24.123], [9.902, 10.229, 15.755], [4.215, 5.729, 23.02], [7.717, 4.295, 24.551], [7.717, 7.103, 24.491], [4.216, 1.854, 24.498], [9.5, 7.406, 20.372], [2.464, 4.613, 22.732], [4.3, 8.324, 20.054], [3.516, 5.53, 16.924], [9.466, 4.609, 22.728], [5.965, 3.144, 24.124], [9.466, 8.393, 24.122], [7.672, 0.697, 20.869], [0.715, 7.103, 24.495], [4.216, 0.482, 23.025], [2.459, 7.14, 22.537], [4.185, 5.9, 20.925], [0.716, 1.854, 24.496], [4.319, 3.276, 20.223], [7.897, 4.848, 18.999], [0.578, 10.106, 19.133], [2.467, 1.892, 22.543], [6.344, 1.176, 18.666], [9.426, 2.236, 20.4], [2.465, 3.146, 24.125], [0.808, 3.257, 20.644], [2.17, 0.879, 18.718], [2.506, 2.063, 20.378], [5.966, 4.612, 22.733], [5.966, 7.137, 22.539], [5.88, 1.991, 20.502], [7.401, 8.481, 20.277], [1.019, 4.146, 14.678], [0.843, 5.152, 16.969], [7.716, 0.479, 23.023], [0.714, 5.731, 23.021], [9.182, 5.072, 14.775], [7.97, 5.6, 17.092], [7.715, 1.853, 24.493], [0.716, 0.482, 23.024], [9.651, 6.136, 18.836], [7.717, 5.728, 23.021], [9.468, 7.137, 22.539], [5.965, 8.394, 24.121], [2.466, 9.865, 22.733], [7.848, 6.012, 20.796], [6.701, 9.443, 17.429], [9.432, 0.865, 18.908], [1.42, 8.419, 14.634], [5.95, 0.954, 13.977], [1.878, 3.72, 11.99], [9.774, 7.582, 16.136], [5.251, 9.622, 16.456], [8.823, 3.201, 12.722], [5.577, 9.881, 14.72], [9.42, 8.882, 18.919], [2.371, 4.99, 15.806], [6.107, 2.241, 17.192], [4.618, 1.674, 13.008], [3.032, 3.438, 15.693], [7.25, 3.316, 17.595], [4.383, 0.635, 16.868], [0.397, 8.826, 15.981], [4.703, 3.148, 17.567], [10.061, 3.859, 13.927], [9.783, 2.277, 14.854], [9.549, 5.782, 16.441], [7.273, 0.774, 13.155], [6.376, 1.873, 15.497], [2.566, 6.138, 14.419], [1.524, 1.121, 15.771], [2.352, 3.409, 18.58]]}, "structure_after_r2SCAN": {"cell_angstrom": [10.5, 10.5, 30.0], "elements": "Si O Si O O O O O O Si O O O O Si Si O Si O Si O O O O Si O Si Si O O Si O O Si Si Si O O O Si O Si O O O Si Si Si Si O O O O O O O O O O O Si Si O O Si O O Si O O O O Hf O O O O O O O O O O O Hf Hf Hf O Hf O O O O O Hf Hf O O Hf O Hf O O O Hf O O O O Hf Hf O O Hf O O O O Hf Hf O O Hf Hf O O Hf O O Hf O O O Hf Hf O O O Hf O Hf O Hf O O O O O V Ti O V O O O V V O O O O V O V O Ti O O O O O", "tags": "111010101100101011100001100001100000100110101101111001101110001000011100111121222112111212221112212122221211222122212111211211122111122112212222111111111111111111111111111", "positions_angstrom": [[3.729, 9.279, 11.873], [0.235, 0.061, 13.349], [2.19, 7.361, 13.502], [9.895, 1.526, 6.377], [6.15, 3.482, 12.564], [2.95, 8.216, 5.655], [3.538, 8.08, 12.952], [3.954, 6.67, 9.08], [0.492, 0.842, 10.769], [1.213, 0.693, 12.235], [7.539, 0.433, 5.609], [5.524, 9.154, 5.58], [1.25, 7.175, 12.185], [8.316, 4.594, 8.021], [6.598, 9.103, 10.964], [4.426, 3.384, 8.903], [0.265, 4.432, 12.424], [7.204, 4.635, 9.159], [3.561, 4.04, 12.466], [0.412, 2.685, 6.92], [1.203, 8.597, 7.566], [1.874, 0.763, 8.545], [1.94, 2.366, 6.504], [7.236, 6.124, 9.798], [8.021, 6.538, 11.162], [10.326, 4.081, 6.355], [7.068, 9.426, 6.05], [8.041, 10.284, 8.65], [0.317, 2.795, 8.549], [5.838, 8.278, 9.826], [0.082, 0.731, 14.836], [9.375, 7.399, 7.601], [2.1, 6.208, 7.149], [9.219, 7.242, 5.983], [4.06, 9.236, 6.31], [2.875, 1.327, 7.355], [7.436, 3.104, 20.277], [3.12, 4.274, 8.575], [8.546, 5.795, 5.658], [7.561, 3.863, 11.928], [5.344, 9.686, 11.884], [1.636, 7.568, 6.377], [7.587, 8.026, 11.668], [5.764, 4.244, 8.55], [7.587, 3.599, 10.333], [4.719, 2.988, 12.059], [8.265, 1.59, 6.486], [4.359, 8.19, 9.266], [0.567, 6.906, 10.735], [4.673, 2.845, 10.435], [7.534, 10.188, 10.185], [0.289, 7.352, 5.45], [3.415, 0.221, 6.311], [9.592, 6.324, 10.912], [1.5, 2.138, 12.935], [9.588, 9.929, 8.314], [7.641, 5.446, 12.263], [3.367, 8.835, 10.363], [1.981, 2.832, 10.425], [7.849, 1.303, 8.064], [10.303, 8.498, 8.364], [2.657, 5.803, 8.624], [1.53, 5.951, 9.82], [7.112, 9.356, 7.682], [8.732, 4.411, 6.477], [4.313, 8.902, 7.861], [8.168, 8.371, 5.449], [1.101, 1.782, 9.567], [2.625, 10.409, 12.18], [0.244, 8.254, 9.896], [4.19, 2.051, 8.0], [7.878, 3.098, 5.984], [2.703, 1.753, 16.962], [9.48, 3.456, 18.829], [0.604, 0.565, 20.788], [0.846, 8.378, 20.264], [0.608, 4.146, 24.482], [4.084, 0.696, 20.855], [4.11, 4.146, 24.482], [0.609, 9.395, 24.482], [9.361, 1.737, 22.472], [4.113, 8.272, 16.561], [0.579, 5.876, 20.874], [7.609, 9.394, 24.481], [7.63, 9.891, 18.993], [3.973, 4.661, 18.751], [5.764, 6.992, 20.358], [4.111, 9.394, 24.482], [2.516, 7.225, 20.435], [5.86, 9.712, 22.662], [5.858, 1.739, 22.472], [9.361, 9.711, 22.661], [5.832, 5.544, 18.857], [1.063, 8.784, 17.338], [0.646, 4.633, 19.175], [2.359, 8.244, 24.053], [4.106, 6.954, 24.42], [2.362, 5.848, 19.031], [9.36, 2.995, 24.054], [9.783, 10.001, 15.627], [4.11, 5.579, 22.952], [7.612, 4.145, 24.482], [7.612, 6.953, 24.422], [4.111, 1.705, 24.429], [9.368, 7.284, 20.348], [2.359, 4.464, 22.664], [4.194, 8.16, 20.001], [3.424, 5.382, 16.83], [9.36, 4.459, 22.66], [5.86, 2.994, 24.055], [9.36, 8.244, 24.053], [7.563, 0.54, 20.792], [0.61, 6.953, 24.426], [4.111, 0.332, 22.956], [2.354, 6.99, 22.468], [4.107, 5.735, 20.856], [0.61, 1.704, 24.428], [4.236, 3.111, 20.098], [7.826, 4.704, 18.905], [0.461, 9.931, 19.037], [2.362, 1.742, 22.474], [6.225, 1.055, 18.577], [9.33, 2.068, 20.315], [2.36, 2.996, 24.057], [0.706, 3.094, 20.59], [2.057, 0.706, 18.626], [2.397, 1.895, 20.295], [5.861, 4.462, 22.664], [5.861, 6.988, 22.47], [5.788, 1.846, 20.43], [7.282, 8.335, 20.225], [0.486, 4.462, 14.849], [0.773, 5.129, 17.046], [7.611, 0.329, 22.955], [0.609, 5.581, 22.952], [8.616, 4.599, 14.554], [8.181, 5.353, 17.0], [7.61, 1.703, 24.424], [0.611, 0.332, 22.955], [9.521, 5.97, 18.947], [7.612, 5.579, 22.953], [9.363, 6.987, 22.47], [5.86, 8.244, 24.052], [2.361, 9.716, 22.665], [7.691, 5.86, 20.76], [6.538, 9.253, 17.402], [9.32, 0.704, 18.815], [1.47, 8.388, 14.579], [5.918, 0.774, 13.908], [1.817, 3.659, 12.022], [9.812, 7.249, 15.757], [5.119, 9.477, 16.391], [8.726, 2.973, 12.554], [5.484, 9.724, 14.66], [9.287, 8.73, 18.865], [2.189, 4.934, 15.79], [5.962, 2.096, 17.099], [4.633, 1.599, 12.96], [2.608, 3.321, 15.59], [7.057, 3.219, 17.516], [4.288, 0.518, 16.781], [0.311, 8.605, 15.855], [4.525, 3.002, 17.387], [9.801, 3.624, 13.836], [9.752, 2.1, 14.813], [9.59, 5.409, 15.997], [7.285, 0.596, 13.15], [6.3, 1.699, 15.424], [2.474, 6.02, 14.356], [1.429, 0.873, 15.732], [2.24, 3.238, 18.519]]}, "run_times": ["melt and quench of 2 cells with the learned potential PET-MAD, 64 runs (171 atoms): 2,806 to 5,474 s each on 4 vCPUs (AMD EPYC, Intel Xeon).", "r²SCAN relaxation, 127 runs (171 atoms): 115 to 875 s each on 16 vCPUs (AMD EPYC, Intel Xeon).", "HSE06 single point, 4 runs (171 atoms): 516 to 1,240 s each on 16 vCPUs (AMD EPYC, Intel Xeon)."]}